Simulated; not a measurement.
{"step": "MoP(PF3)* → Mo(PF3)* + P*", "face": "β-Mo₂N(001)", "about": "Part of a network of reactions for the thermal atomic layer deposition of Mo2N on itself. The slab was cut from the crystal at rev-vdW-DF2's lattice (a = 4.244, c = 7.987 Å), and is 10.3 Å thick, with its lowest 67% of atoms held and Mo and N outermost. In rev-vdW-DF2 it had the lowest surface energy of 12 endings with the film's own formula, of 8 low-index faces that aren't polar, each in its smallest cell. In rev-vdW-DF2's tests of this slab with Cl, CO and an adatom, a finer k-mesh than the energies' moved an energy of adsorption by up to 0.03 eV (1.3%), a wider cell (where the site was the same) by 0.01 eV (0.4%), and more held layers by 0.01 eV (0.6%), where the percentages are of those energies' mean size. In rev-vdW-DF2 3.5% of the bulk crystal's phonon modes are imaginary, down to 125i cm⁻¹, so it may distort, though this slab didn't. By that functional's static energies this ending would take up more N wherever the film is stable, so a lone fragment here binds to a face that would probably be partly covered. Vibrations are taken on a rigid slab, so by the reduced mass the stretch of a bond to one of its N, other than H's, can be a quarter or more too low. The film is taken to be this form of the crystal, though it may grow in another, or be amorphous.", "method": "Plane-wave PAW DFT in our DFT code. rev-vdW-DF2 made the structures and vibrations, from starts that learned potentials proposed, and r²SCAN+rVV10, optB88-vdW and RPBE are single points on those structures. optB88-vdW is close kin to rev-vdW-DF2, so their agreement shows little, and RPBE has no dispersion, so it binds large fragments too weakly. A star marks what is adsorbed. Each fragment is alone in its cell on a clean face, where a film that grows is crowded and rough. Energies are electronic, with no zero-point energy unless they say so. The slab is Mo72N36, with its lowest 72 atoms held, in a cell of 1.08 nm² by 27.5 Å, with a dipole correction. Its k-mesh is 2×2 shifted for structures and 3×3 shifted for energies, which are extrapolated from a Gaussian smearing of 0.2 eV. Each energy had a search for lower electronic states. rev-vdW-DF2's also tested for a magnet, and the other methods have spin only where it found one. Wavenumbers are with the slab held still, so by the reduced mass the stretch of a bond to one of its atoms is too low, by up to about half where that atom is much the lighter. Reactants and products are each at their lowest found, and apart, from runs that aren't among those timed here. Atoms count as bonded within 1.22 times the sum of their covalent radii plus 0.1 Å, and hollows of different stacking aren't told apart.", "search": "The learned potential PET-MAD began 18 scans and 40 guesses with the bonds half made, and refined the lowest, which it also tried at 24 other places. Another learned potential climbed from 32 copies of the lowest tops. DFT tried 3 of the lowest paths, and a lower one may exist. Moves between sites and conformers are taken to be faster than the step. One calculator jumped between all these structures, which is the likely cause of any warning on its trajectory's energy.", "known_errors": ["Against 15 barriers of small molecules on Ru, Rh, Ir and NiAl, derived from measurements (three are those of functionals that match molecular beams, one of them RPBE), the mean absolute error was 0.41 eV (46% of the mean size) in rev-vdW-DF2, 0.50 (55%) in r²SCAN+rVV10, 0.35 (39%) in optB88-vdW and 0.16 (18%) in RPBE. On average rev-vdW-DF2 put the 7 from the gas 0.56 eV (77%) too low, the 5 splittings on the surface 0.29 eV (31%) too low and the 3 recombinations 0.28 eV (22%) too high. In rev-vdW-DF2, 29 differences between them of over 0.2 eV (0.87 on average) were 58% off, and 86% had the right sign. So rev-vdW-DF2 missed our pass mark (0.2 eV and 25%, with differences under 50% off and 85% right in sign). RPBE met it. Trends between faces are barely tested. No measured case had a halogen, a precursor or a large ligand, or was on Mo or a silicide.", "In all 26 whole reactions that were checked against tabulated enthalpies (of metal halides, carbonyls and RuO₄), all four methods put the way from the gaseous precursor to the film too far uphill, by a mean 1.6 to 1.9 eV a molecule (47% to 57% of the mean size). Their spread doesn't show this error, and how it's shared among the steps is unknown.", "A random 162 steps were searched again on PET-MAD alone, about three times as hard and from another seed. In rev-vdW-DF2 its top was over 0.1 eV lower (about 14% of a typical barrier) in 24, and that much higher in 11. Only 10 of the lower ones were converged saddles that lead to the products, and those were at most 0.5 eV lower.", "As a test of the program alone, VASP made r²SCAN+rVV10 single points on the same structures for 1099 steps of smaller fragments without spin. Its barriers differed from our DFT code's by a mean 0.004 eV (0.6% of their mean size), and by at most 0.03."], "outcome": "The top is a saddle that was converged on DFT's forces, with a negative curvature along its mode. DFT relaxations from its two sides gave the structures before and after it. Those could stop at 0.05 eV/Å, so either may be a shelf and no true minimum.", "top_above_the_reactants_eV": {"r²SCAN+rVV10": 1.01, "optB88-vdW": 0.87, "RPBE": 0.68}, "reaction_energy_eV": {"rev-vdW-DF2": 0.15, "r²SCAN+rVV10": 0.26, "optB88-vdW": 0.14, "RPBE": 0.07, "range": "0.19 eV, 123% of their mean size (0.12 eV without RPBE)", "signs": "agree"}, "rates": {"about": "By transition-state theory, at kT/h over the highest in free energy of the top and the two sides, with no tunnelling, diffusion or count of equivalent paths. Where two fragments meet, a constant is per site, and is to be multiplied by both coverages. The adsorbate's atoms vibrate harmonically on a rigid slab, with imaginary modes and those under 50 cm⁻¹ raised to that, which understates the entropy of what is loosely bound.", "°C": [200, 300, 400], "forward": {"rev-vdW-DF2_zero_point_change_to_the_top_eV": 0.0, "rev-vdW-DF2_prefactor_over_the_top_at_300_°C_per_s": "6.2e+12", "log10_rate_constant_per_s": {"rev-vdW-DF2": [2.9, 4.6, 5.9], "r²SCAN+rVV10": [2.0, 3.9, 5.2], "optB88-vdW": [3.4, 5.1, 6.2], "RPBE": [5.5, 6.8, 7.7], "range": [3.5, 2.9, 2.5], "range_without_RPBE": [1.4, 1.2, 1.0]}}, "backward": {"rev-vdW-DF2_zero_point_change_to_the_top_eV": 0.01, "rev-vdW-DF2_prefactor_over_the_top_at_300_°C_per_s": "9.0e+11", "log10_rate_constant_per_s": {"rev-vdW-DF2": [3.6, 5.1, 6.1], "r²SCAN+rVV10": [3.8, 5.3, 6.2], "optB88-vdW": [4.1, 5.4, 6.4], "RPBE": [5.3, 6.4, 7.3], "range": [1.7, 1.3, 1.2], "range_without_RPBE": [0.5, 0.3, 0.3]}}}, "in_rev-vdW-DF2": {"apart": {"MoP(PF3)*": "Mo to 3 Mo and 1 N; F to 1 Mo (×2); P to 4 Mo", "Mo(PF3)*": "Mo to 5 Mo; P to 2 Mo; F to 1 Mo", "P*": "P to 4 Mo"}, "along_the_path": {"before": {"eV_against_the_top_on_the_structures_mesh": -0.93, "parting_Mo1–P6_Å": 2.45, "bonded": "Mo to 3 Mo and 1 N; F to 1 Mo (×2); P to 4 Mo"}, "top": {"eV_against_the_top_on_the_structures_mesh": 0.0, "parting_Mo1–P6_Å": 3.3, "bonded": "Mo to 3 Mo and 1 N; F to 1 Mo; P to 4 Mo"}, "after": {"eV_against_the_top_on_the_structures_mesh": -0.03, "parting_Mo1–P6_Å": 3.71, "bonded": "Mo to 4 Mo and 1 N; P to 4 Mo"}}, "at_the_top": {"bonds_to_the_slab_Å": {"Mo1–Mo(s)": [2.35, 2.52, 3.44], "Mo1–N(s)": [2.42], "F2–Mo(s)": [2.37], "P6–Mo(s)": [2.49, 2.5, 2.5, 2.61]}, "own_bonds_Å": {"Mo1–P3": 2.29, "F2–P3": 1.67, "P3–F4": 1.6, "P3–F5": 1.59}, "bader_charge_e": -0.87, "bader_charges_e": {"Mo1": 0.36, "F2": -0.81, "P3": 1.93, "F4": -0.79, "F5": -0.81, "P6": -0.75}, "work_function_eV": {"clean": 4.15, "with_it": 4.64}, "d_band_centre_of_the_bonded_atoms_when_clean_eV": -0.32, "largest_move_of_a_slab_atom_Å": 0.19, "wavenumbers_cm-1": "23 40 75 100 117 159 190 199 217 253 263 265 322 351 477 583 765 778", "structure_Å": "Mo1 0.00 0.00 1.55; F2 1.55 -2.98 2.09; P3 0.42 -1.92 2.73; F4 1.12 -1.92 4.16; F5 -0.64 -3.05 3.08; P6 2.77 1.76 1.22; Mo(s) 1.43 0.31 -0.28; N(s) -0.26 1.85 0.01; Mo(s) 1.25 -2.65 -0.24; Mo(s) -1.77 0.23 -0.23; Mo(s) 4.29 3.28 -0.27; Mo(s) 1.41 3.27 -0.23; Mo(s) 4.31 0.43 -0.24"}}, "doubts": ["Some of these results are doubtful; see the notes after them."], "notes_on_the_results": {"doubts": ["On a rigid slab the saddle has no imaginary mode, so its lowest one is left out of the rates."]}, "run_times": ["a search for a fragment's poses with the learned potential PET-MAD (114 atoms): 1,358 s on 16 vCPUs (Intel Xeon).", "a search for a step's saddles with the learned potential PET-MAD (114 atoms): 2,631 s on 16 vCPUs (AMD EPYC).", "rev-vdW-DF2 search for a saddle and its ends in our DFT code, with the learned potential PET-MAD choosing the steps, 2 runs (114 atoms): 922 to 3,071 s each on 16 vCPUs (Intel Xeon).", "rev-vdW-DF2 relaxation of a slab in our DFT code (108 atoms): 56 s on 16 vCPUs (AMD EPYC).", "rev-vdW-DF2 single point on a slab in our DFT code, with a search for lower electronic states, 3 runs (108 to 114 atoms): 31 to 1,487 s each on 16 vCPUs (AMD EPYC, Intel Xeon).", "r²SCAN+rVV10 single point on a slab in our DFT code, with a search for lower electronic states, 2 runs (108 to 114 atoms): 227 to 255 s each on 16 vCPUs (AMD EPYC).", "optB88-vdW single point on a slab in our DFT code, with a search for lower electronic states, 2 runs (108 to 114 atoms): 72 to 95 s each on 16 vCPUs (AMD EPYC, Intel Xeon).", "RPBE single point on a slab in our DFT code, with a search for lower electronic states, 2 runs (108 to 114 atoms): 81 to 122 s each on 16 vCPUs (Intel Xeon).", "searches for saddles and their ends with a learned potential, and not DFT (114 atoms): 11 s on one shared H100.", "rev-vdW-DF2 force constants of an adsorbate by finite differences in our DFT code (114 atoms): 962 s on 16 vCPUs (Intel Xeon)."]}